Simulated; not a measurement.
{"formula": "BaZnAsF", "space_group": "P4/nmm", "property": "point defect", "of": {"defect": "Ba on Zn's site"}, "method": {"name": "r²SCAN supercell at one k-point, searched from several starting structures in PBEsol, relaxed in VASP, given its energies by single points in our DFT code, corrected for its size, and set against HSE06's band edges", "program": "VASP 6.6.1 for the supercells' structures, with our DFT code for their energies, our DFT code for the band edges and the permittivity, and pydefect 0.10.1 for the correction", "known_error": "This sort of defect wasn't checked systematically, but donors' levels deeper than 0.1 eV were 0.4 eV from measured ones on average, and anion vacancies' 0.6 eV; formation energies were 0.5 eV off for Schottky and Frenkel pairs, nearly all in halides, and a like calculation of neutral oxygen vacancies was 0.8 eV off. All those tests but the oxygen vacancies' had VASP's energies for the supercells, and not our DFT code's. The cells weren't relaxed again in our DFT code, which would usually change the energies only slightly."}, "notes": ["Charges from +2 to −2 were calculated, in a supercell of 48 atoms whose images lie 9.5 Å apart. There, at one mean-value k-point, away from Γ, VASP relaxed 17 defect structures with PBEsol, and then, with r²SCAN, the best at each charge that the defect held. A relaxation stops, often at its first step in the second functional, once it is predicted to gain under 4 meV more in the first or 8 meV in the second, and that gain is counted. One that runs out of steps may have up to 50 meV left. The size correction (after Kumagai and Oba) uses a static permittivity of 13.5 to 17.8 by axis.", "F₂ is taken as no richer than at 1000 K and 1 bar, and all else is at 0 K.", "An electron that might trap itself beside it wasn't sought. Only the nearest neighbours are listed, so longer bonds may be left out."], "caution": "Some of these results are doubtful; see the notes after them.", "structure": {"origin_choice": 2, "cell": {"a": 4.234, "c": 9.566}, "sites": [["Ba", "2c", 0.25, 0.25, 0.3366], ["Zn", "2a", 0.75, 0.25, 0], ["As", "2c", 0.25, 0.25, 0.8455], ["F", "2b", 0.75, 0.25, 0.5]], "relaxed_in": "r²SCAN", "starting_structure": "a calculated one from the Materials Project"}, "values": {"host_band_gap_eV": 1.01, "stable_charges": [0], "transition_levels": [], "formation_energy_with_fermi_level_at_valence_band_top_eV": {"+2": null, "0": 3.11}, "formation_energy_with_fermi_level_in_mid_gap_eV": 3.11, "growth_for_these_energies": {"favours_the_defect": "most", "chemical_potentials_from_elements_at_0_K_eV": {"Ba": -1.54, "Zn": -0.11}, "in_equilibrium_with": ["solid BaF₂ from the Materials Project", "solid Ba₂ZnAs₂ from the Materials Project"]}, "opposite_growth": {"chemical_potentials_from_elements_at_0_K_eV": {"Ba": -3.3, "Zn": 0.0}, "in_equilibrium_with": ["solid BaF₂ from the Materials Project", "solid Zn₃As₂ from the Materials Project"], "adds_to_formation_energy_eV": 1.87}}, "ground_state": {"method": "r²SCAN", "program": "our DFT code", "energy_above_hull_meV_per_atom": 0, "magnetic_order": "none"}, "notes_on_the_results": {"notes": ["Aligned by the mean electrostatic potential, HSE06's valence-band top lies 0.23 eV below r²SCAN's, and its conduction-band bottom 0.19 eV above r²SCAN's, whose gap is 0.59 eV with the supercell's settings. Unless it is said below, a deep level stays put while those edges move, so its depth changes by that edge's shift.", "The formation energies and levels are from single points in our DFT code with r²SCAN, at the same k-point, on the structures that VASP relaxed: the perfect cell's and the defect's at charges of +2, 0, −1 and −2. The elements' energies are our DFT code's too, as the chemical potentials are. The structures, the spins and the orbitals that decide which states count are VASP's. So are r²SCAN's own gap and band edges above.", "The defect came out neutral at every Fermi level, with no level in the gap, but it isn't known whether it can turn positive.", "At a charge of 0, it has 4 As at 2.89 to 2.94 Å and 4 Zn at 3.14 to 3.19 Å, where Zn had 4 As at 2.58 Å and 4 Zn at 2.99 Å.", "At a charge of +2 it or the atoms near it can rearrange, but the best such structure that was found didn't come out stable: it has 4 As at 2.83 to 3.09 Å and 4 Zn at 3.22 to 3.27 Å, where Zn had 4 As at 2.58 Å and 4 Zn at 2.99 Å, and lies 0.8 Å off the site, and 2 As atoms have moved 0.6 to 0.7 Å away from the defect's site.", "With the Fermi level at the valence-band top, the formation energy is 5.17 eV at a charge of −1 and 7.27 eV at −2. By these runs those charges are never stable, and in a larger cell the defect may not keep them.", "With two or more holes, this defect may have a lower structure than the search found, since the atoms around it can then bond or move in more ways than were tried. So the values that this is likeliest to change aren't given, and the others are for the structures that were found.", "The remaining notes are on the crystal's structure and ground state.", "At its size, the gap in r²SCAN is typically 20 to 40% too narrow, by our tests, and can be under half the real one."]}, "run_times": {"this_property": ["Our DFT code, r²SCAN single point, 6 runs: from 8 s (8 atoms, 64 k-points) to 1.7 min (48 atoms, 1 k-point, spin-polarised, charged cell) on 4 vCPUs, summing to 4.5 min.", "Our DFT code, HSE06 single point (8 atoms, 147 k-points): 38 s on 16 vCPUs (AMD EPYC).", "Our DFT code, r²SCAN single point with band energies (8 atoms, 147 k-points, bands at 4 k-points): 7 s on 4 vCPUs (AMD EPYC).", "Our DFT code, r²SCAN DFPT Γ-point phonons, permittivity and Born charges with their ground state (8 atoms, 256 k-points, further k-points of its own for the field's response): 78 s on 16 vCPUs (AMD EPYC).", "pydefect, finite-size charge corrections, 17 runs: 2 to 3 s each on 4 vCPUs, summing to 36 s.", "Its runs, timed or not, include those on the perfect crystal, and any on an element, but not those behind its hull of competing phases."]}}